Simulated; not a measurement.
{"formula": "Tl2SnS3", "space_group": "C2/m", "property": "electronic permittivity and Born charges", "method": {"name": "HSE06 perturbation theory, with the ions held, on the structure from r²SCAN+rVV10", "program": "dft", "known_error": "In our tests of HSE06 on 19 crystals without moments, the electronic permittivity was typically 2% from the measured one, and at worst 35% too low."}, "notes": ["Those differ slightly, which adds to the error of any difference between the runs, and can by itself fail a check.", "The indices and the reflectance, at normal incidence, hold well below the gap and above the vibrations, and the polarisability is by Clausius and Mossotti's relation. A single permittivity is a mean over directions, and the single index and the reflectance follow from the mean electronic permittivity. The principal indices are listed lowest first, and the birefringence is their spread.", "Tensors have x along a and y in the plane of a and b, and a Born tensor is that of the atom at its site's listed position, with a row for each direction of the field. An element's sites are numbered in the structure's order.", "The structure's stability wasn't tested in HSE06.", "The values leave out spin–orbit coupling.", "The remaining notes are on the crystal's structure and ground state.", "A real form can lie above another if it is made at high pressure or temperature. DFT can also misrank two forms, as r²SCAN puts rutile above anatase, and hcp Co above bcc.", "Without spin–orbit coupling, a narrow gap in r²SCAN+rVV10 of a compound of Sb, Te, Hg or Tl can be too wide as well as too narrow.", "With spin–orbit coupling a gap in r²SCAN+rVV10 is usually too narrow, so it needn't be nearer the real one than the gap without."], "caution": "Some of these results are doubtful; see the notes after them.", "values": {"electronic_permittivity": 7.18, "refractive_index": 2.68, "principal_refractive_indices": [2.617, 2.702, 2.72], "birefringence": 0.102, "reflectance_below_the_gap": 0.208, "electronic_polarisability_Å3_per_formula_unit": 26.2, "electronic_permittivity_tensor": [[7.13, 0, -0.22], [0, 7.4, 0], [-0.22, 0, 7.02]], "born_charges_e": [{"site": "Tl1", "mean": 2.14, "tensor": [[2.14, 0, -0.03], [0, 2.1, 0], [-0.05, 0, 2.18]]}, {"site": "Tl2", "mean": 2.04, "tensor": [[1.7, 0, -0.1], [0, 2.11, 0], [-0.06, 0, 2.31]]}, {"site": "Sn", "mean": 3.16, "tensor": [[2.71, 0, 0.06], [0, 3.51, 0], [0.01, 0, 3.24]]}, {"site": "S1", "mean": -2.1, "tensor": [[-1.84, 0, -0.11], [0, -3.1, 0], [-0.07, 0, -1.35]]}, {"site": "S2", "mean": -2.59, "tensor": [[-2.26, 0, -0.03], [0, -2.29, 0], [-0.21, 0, -3.2]]}, {"site": "S3", "mean": -2.65, "tensor": [[-2.46, 0, 0.21], [0, -2.33, 0], [0.38, 0, -3.18]]}]}, "structure": {"cell": {"a": 22.97, "b": 3.851, "c": 7.376, "beta": 93.69}, "sites": [["Tl", "4i", 0.0076, 0, 0.2535], ["Tl", "4i", 0.1614, 0, 0.7854], ["Sn", "4i", 0.3496, 0, 0.7224], ["S", "4i", 0.2172, 0, 0.2815], ["S", "4i", 0.4099, 0, 0.4742], ["S", "4i", 0.4139, 0, 0.9874]], "relaxed_in": "r²SCAN+rVV10", "starting_structure": "a measured one from the Crystallography Open Database"}, "ground_state": {"method": "r²SCAN+rVV10", "program": "dft", "energy_above_hull_meV_per_atom": 18, "magnetic_order": "none"}, "notes_on_the_results": {"notes": ["The field's k-mesh was a little too coarse. So HSE06's response is corrected by two thirds of the change that r²SCAN shows from that mesh to a converged one, since HSE06's electronic permittivity changed by about that share in our tests. Uncorrected, the mean electronic permittivity is 7.03.", "Where the gap without exact exchange is narrow or closed, as it is here, HSE06's electronic permittivity can be far off.", "The remaining notes are on the crystal's structure and ground state.", "The crystal lies 18 meV per atom above another structure of this formula, one from our own calculations in space group Pnma."]}, "run_times": {"this_property": ["HSE06 single point (12 atoms, 36 k-points): 19 s on 16 vCPUs (AMD EPYC).", "HSE06 DFPT permittivity and Born charges with their ground state (12 atoms, 36 k-points): 15 min on 32 vCPUs (AMD EPYC).", "r²SCAN DFPT permittivity and Born charges with their ground state (12 atoms, 36 k-points): 72 s on 16 vCPUs (AMD EPYC).", "r²SCAN DFPT permittivity and Born charges with their ground state (12 atoms, 80 k-points, further k-points of its own for the field's response): 91 s on 16 vCPUs (AMD EPYC).", "Together these used 9.0 vCPU-hours."]}}